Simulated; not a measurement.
{"formula": "AgSc5Se8", "space_group": "F-43m", "property": "refractive index and optical absorption", "method": {"name": "r²SCAN+rVV10 by independent particles, moved to HSE06's gap, without excitons, local fields, phonons or spin–orbit coupling", "program": "dft", "known_error": "In our tests on 54 crystals with direct gaps over 1.2 eV, it missed the refractive index measured below the gap by 3% on average, while Abbe numbers were about a quarter too high, and absorption near the edge was often only half the measured."}, "notes": ["The onsets share the error of HSE06's gap. In our tests on 80 compounds of Cu or Ag, HSE06 missed the measured gap by 0.35 eV on average, and was usually too narrow.", "The remaining notes are on the crystal's structure and ground state.", "r²SCAN+rVV10 puts Cu's and Ag's filled d levels too high, so such a compound's gap is typically 0.6 to 1.1 eV too narrow, and can close."], "caution": "Some of these results are doubtful; see the notes after them.", "structure": {"cell": {"a": 11.191}, "sites": [["Ag", "4a", 0, 0, 0], ["Sc", "4c", 0.25, 0.25, 0.25], ["Sc", "16e", 0.63, 0.63, 0.63], ["Se", "16e", 0.3827, 0.3827, 0.3827], ["Se", "16e", 0.8666, 0.8666, 0.8666]], "relaxed_in": "r²SCAN+rVV10", "starting_structure": "a calculated one from the Alexandria database"}, "values": {"refractive_index_at_long_wavelengths": 2.68, "electronic_permittivity": 7.19, "refractive_index_at_589_nm": 3.01, "abbe_number": null, "onset_of_direct_absorption_at_1_per_μm_eV": 2.37, "onset_above_band_gap_eV": 0.29, "onset_of_direct_absorption_at_10_per_μm_eV": 2.97, "direct_absorption_at_589_nm_per_μm": 0.024, "efficiency_of_an_ideal_solar_cell_0.5_μm_thick_by_direct_absorption_percent": 13.3}, "ground_state": {"method": "r²SCAN+rVV10", "program": "dft", "energy_above_hull_meV_per_atom": 58, "magnetic_order": "none"}, "notes_on_the_results": {"notes": ["Every transition is moved up by 0.60 eV, which makes the least direct gap 2.08 eV, as in HSE06. That is also its band gap.", "The transition across r²SCAN+rVV10's least direct gap, at Γ, is forbidden or nearly so: its Kane energy 2|p|²/m is under 0.01 eV. The first transition at that point whose mean Kane energy is 1 eV or more lies 0.90 eV higher.", "Up to 9 eV, the mean ε₂, smoothed, has peaks of 13 at 3.3 eV and 9.1 at 5.5 eV.", "Light of 589 nm lies above the direct gap, so the index there is the real part of a complex one, which we haven't tested and which can change fast with the wavelength. The index rises by 0.3432 from 656 to 486 nm, for an Abbe number of 5.9, which doesn't count, since the crystal absorbs at or near those wavelengths.", "Sunlight (AM1.5G) offers 12.9 mA/cm² above the band gap of 2.08 eV, of which a film 500 nm thick on a mirror, with no reflection at its front, absorbs 8.2. With only the radiative loss of a perfect absorber with that gap, a film's efficiency would be 13.3%.", "Spin–orbit coupling, which is left out, narrows the band gap by 0.08 eV, and may move the onsets by as much."]}, "run_times": {"this_property": ["HSE06 single point (14 atoms, 4×4×4 k-mesh): 39 s on 16 vCPUs (Intel Xeon).", "r²SCAN+rVV10 single point with independent-particle optics, 2 runs (14 atoms, 4×4×4 k-mesh): 36 s (1 k-point for the optics, 47 empty bands) and 4.6 min (89 empty bands) on 4 vCPUs (AMD EPYC).", "Together these used 31 vCPU-minutes."]}}